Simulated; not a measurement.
{"formula": "Bi4Cu3V2O14", "space_group": "P-1", "property": "electric field gradients and quadrupole couplings", "method": {"name": "r²SCAN+U (U = 3 eV on Cu and 1 eV on V)", "program": "dft", "known_error": "In our tests on 74 crystals, none a known magnet or with a U, 83 quadrupole couplings lay typically 10% from the measured ones, but small ones can be far off, and in four salts with nearly degenerate d orbitals Fe's Mössbauer splittings were mostly 1.6 to 3 times too large."}, "notes": ["The gradients are for atoms at rest. Vzz is the tensor's principal value of largest size. A coupling is the size of eQVzz/h, for the isotope's tabulated quadrupole moment Q (Stone, IAEA, INDC(NDS)-0833, 2021, and for Bi arXiv:2503.19488). A site's number counts its element's sites in the structure's order. The gradients are calculated with harder PAW data than usual, which can change the gradients at elements other than Bi by about a tenth.", "Spin–orbit coupling is left out, which can move the gradients at and beside Bi. In our tests it moved some heavy elements' by next to nothing, and Bi's in Bi₂Se₃ by over half.", "The gradients are those of the magnetic state, whose order, uneven filling of the orbitals or slight distortion can give a site a gradient or an asymmetry that the structure's symmetry forbids. Where it makes a site's atoms differ, the largest is given. An NQR line leaves out the hyperfine field of that order, which would split it.", "The remaining notes are on the crystal's structure and ground state.", "In our tests on ten oxides and oxychlorides of divalent Cu, the gap in r²SCAN with a U missed measured ones by 0.4 eV on average, and was from 1.0 too narrow to 0.4 too wide.", "r²SCAN+U can choose the wrong magnetic order, or give one to a crystal that really has none.", "Where Cu is beyond divalent, the gap and the moments can be false: r²SCAN with a U gave both to LaCuO₃, whose films are paramagnetic metals (Wang et al., arXiv:2504.07369, 2025)."], "caution": "Some of these results are doubtful; see the notes after them.", "structure": {"cell": {"a": 5.315, "b": 8.095, "c": 7.97, "alpha": 105.33, "beta": 109.78, "gamma": 90.07}, "sites": [["Bi", "2i", 0.0922, 0.7001, 0.2032], ["Bi", "2i", 0.4096, 0.6368, 0.8439], ["Cu", "1a", 0, 0, 0], ["Cu", "2i", 0.4195, 0.0223, 0.7794], ["V", "2i", 0.1694, 0.2466, 0.4272], ["O", "2i", 0.1442, 0.8435, 0.6112], ["O", "2i", 0.1212, 0.4053, 0.318], ["O", "2i", 0.2194, 0.1435, 0.9282], ["O", "2i", 0.2461, 0.4951, -0.0014], ["O", "2i", 0.2646, 0.8309, 0.0427], ["O", "2i", 0.3269, 0.3282, 0.6652], ["O", "2i", 0.3416, 0.0917, 0.339]], "relaxed_in": "r²SCAN+U (U = 3 eV on Cu and 1 eV on V)", "starting_structure": "a calculated one from the Alexandria database"}, "values": {"sites": {"Bi1": {"Vzz_1e21_V_per_m2": -35.5, "asymmetry": 0.17, "Vzz_axis": "at 39° to its shortest bond (to O)", "isotope": "209Bi", "quadrupole_coupling_size_MHz": 362, "highest_NQR_line_MHz": 60.2}, "Bi2": {"Vzz_1e21_V_per_m2": -28.5, "asymmetry": 0.72, "Vzz_axis": "at 28° to its shortest bond (to O)", "isotope": "209Bi", "quadrupole_coupling_size_MHz": 291, "highest_NQR_line_MHz": 46.4}, "Cu1": {"Vzz_1e21_V_per_m2": -11.9, "asymmetry": 0.13, "isotope": "63Cu", "quadrupole_coupling_size_MHz": 63.6, "highest_NQR_line_MHz": 31.9}, "Cu2": {"Vzz_1e21_V_per_m2": -8.36, "asymmetry": 0.11, "isotope": "63Cu", "quadrupole_coupling_size_MHz": 44.5, "highest_NQR_line_MHz": 22.3}, "V": {"Vzz_1e21_V_per_m2": 1.92, "asymmetry": 0.22, "isotope": "51V", "quadrupole_coupling_size_MHz": 2.42, "highest_NQR_line_MHz": 0.515}, "O1": {"Vzz_1e21_V_per_m2": 4.2, "asymmetry": 0.34, "isotope": "17O", "quadrupole_coupling_size_MHz": 2.6, "highest_NQR_line_MHz": 0.762}, "O2": {"Vzz_1e21_V_per_m2": -2.25, "asymmetry": 0.35, "isotope": "17O", "quadrupole_coupling_size_MHz": 1.39, "highest_NQR_line_MHz": 0.408}, "O3": {"Vzz_1e21_V_per_m2": -2.32, "asymmetry": 0.82, "isotope": "17O", "quadrupole_coupling_size_MHz": 1.44, "highest_NQR_line_MHz": 0.391}, "O4": {"Vzz_1e21_V_per_m2": -1.67, "asymmetry": 0.13, "isotope": "17O", "quadrupole_coupling_size_MHz": 1.03, "highest_NQR_line_MHz": 0.309}, "O5": {"Vzz_1e21_V_per_m2": 1.19, "asymmetry": 0.6, "isotope": "17O", "quadrupole_coupling_size_MHz": 0.739, "highest_NQR_line_MHz": 0.209}, "O6": {"Vzz_1e21_V_per_m2": 1.5, "asymmetry": 0.64, "isotope": "17O", "quadrupole_coupling_size_MHz": 0.925, "highest_NQR_line_MHz": 0.26}, "O7": {"Vzz_1e21_V_per_m2": 4.09, "asymmetry": 0.12, "isotope": "17O", "quadrupole_coupling_size_MHz": 2.53, "highest_NQR_line_MHz": 0.758}}}, "ground_state": {"method": "r²SCAN+U", "program": "dft", "energy_above_hull_meV_per_atom": 0, "magnetic_order": "antiferromagnetic"}, "notes_on_the_results": {"notes": ["By Löwdin's projections, Bi1's p orbital along the axis of Vzz holds 0.61 electrons, and the two across it 0.50 each on average; Bi2's p orbital along the axis of Vzz holds 0.59 electrons, and the two across it 0.51 each on average. These counts move charge from anions to cations, so they compare only between sites with like neighbours, and to about 0.03 electron. In our tests an imbalance of under 0.2 electron followed the gradient poorly.", "Where the asymmetry is near 1, Vzz's sign and axis say little.", "The remaining notes are on the crystal's structure and ground state.", "The crystal's relaxation moved far from the starting structure.", "The electrons with a U may settle in several states, and this is the lowest that a search found in this cell."]}, "run_times": {"this_property": ["r²SCAN+U single point with electric field gradients (46 atoms, 64 k-points, spin-polarised, 800 eV cutoff): 15 min on 16 vCPUs (AMD EPYC).", "r²SCAN+U single point (46 atoms, 64 k-points, spin-polarised): 1.9 min on 16 vCPUs (AMD EPYC).", "Together these used 4.5 vCPU-hours."]}}